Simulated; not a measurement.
{"title": "Selective deposition: binding and first reactions of SiMe₂(NMe₂)₂ [bis(dimethylamino)dimethylsilane] on β-Si₃N₄(0001) with 6.0 OH and 6.0 NH per nm²", "notation": "A star marks what is bound to the surface. Me is methyl and NMe₂ is dimethylamido.", "series": [{"series": "Selective deposition: SiMe₂(NMe₂)₂ [bis(dimethylamino)dimethylsilane] on each surface", "what_changes": "the surface"}, {"series": "Selective deposition: each inhibitor on β-Si₃N₄(0001) with 6.0 OH and 6.0 NH per nm²", "what_changes": "the inhibitor"}], "method": {"slab": "The slab was cut from the bulk crystal, with five atomic planes. Its lowest layers are held at the bulk's places, and their cut bonds are capped with H. Its top was annealed with the learned potential PET-MAD-S 1.6, and r²SCAN+rVV10 then chose among several forms. For this record DFT relaxed all but the 60 held atoms of the slab's 150 (Si₄₅N₆₀H₃₆O₉), in a periodic cell of 13.16 by 13.16 Å at 120° (1.50 nm²) that is 30 Å high.", "dft": "Plane-wave PAW DFT, with a cutoff of 540 eV (around which the plane waves fade out), the Γ point alone, Gaussian smearing of 0.01 eV and a dipole correction. Each gas is one molecule in a box, at the same cutoff. Structures were converged on r²SCAN+rVV10's own forces, to 0.03 eV/Å unless a doubt says otherwise, by our optimiser, in which a learned potential only chooses the next point. Each energy is then a single point with a search for lower electronic states, magnetic ones included. The values in HSE06-D3(BJ), optB88-vdW, rev-vdW-DF2 and ωB97M-V are such single points on r²SCAN+rVV10's structures, and not those methods' own minima or saddles.", "search_for_poses": "Poses of the whole molecule were proposed by the learned potential PET-MAD-S 1.6.0 and another learned potential, from 240 starts and by brief heating. DFT relaxed 7 of the lowest. The bound state is the lowest that stayed whole, of those and of the reactions' own starts, and a lower one may exist.", "search_for_reactions": "The sorts of reaction were chosen by rule, from the molecule's groups and the face's sites. Each was searched with the potential PET-MAD (PET-MAD-S 1.6, learned from r²SCAN without spin), with D3(BJ) added, from many docked starts at a few sites of each kind and from the lowest poses, by climbing from half-made bonds and by driving them. A second search with a learned potential proposed further paths. DFT followed the likeliest paths of the likeliest sorts, going by their tops and by how firmly their products are held. A product is its own path's, and a lower one may lie at another site. A saddle has a negative curvature in DFT, and was followed down on both sides. No barrier was searched for between the gas, the bound state and a path's own start. A lower path, or another reaction altogether, may exist.", "warnings": "The optimiser's points go through the program's interface for dynamics, which can warn of a trajectory's energy whenever the search jumps to an unrelated structure. A real change of electronic state at a given structure shows against its single point, and is then listed as a doubt.", "states": "All of these are r²SCAN+rVV10's, unless a key names another method. An atom's number is its place in the cell, and a bonded neighbour is any atom within about 1.3 times the sum of the covalent radii, which at a saddle can be a mere contact. Energies count from the surface before the step, with any arriving gas far away. An imaginary wavenumber is from DFT's curvature along a direction that the optimiser's model gave, so its size is a lower limit. A slab's gap and edges are those of the whole thin slab at its k-points, surface states and underside included, so they aren't the material's own. Where a molecule has no bound empty level, its LUMO is a state of its box. The dipole is the whole cell's, and is positive where its positive end is on top. Lists of vibrations hold the other atoms still, and so can give a smaller imaginary one. Positions are those of the molecule and the atoms that hold it, with the vacuum along +z."}, "known_errors": ["This method's transition states missed our check against measurements: r²SCAN+rVV10 put 18 of 19, mostly of small molecules on silicon and metals, lower against the gas than experiments do, and was off by 0.38 eV on average (76% of their mean size, or 3.7 decades in a rate at 250 °C), and rev-vdW-DF2 by 0.30 eV (59%). A second check judged r²SCAN+rVV10's mean errors by pass marks that we fixed beforehand. Its measurements are mostly of small molecules, and its desorptions mostly of weakly bound ones, near 200 K. The 55 free-energy barriers to desorption from metals were 22% off, mostly too high, which passes, but is no better than guessing one value for all (rev-vdW-DF2 was 30% off, mostly too low, and misses). Without Au and Ag r²SCAN+rVV10's error is 32%, which would miss. The 31 on bare oxides and graphite were 18% off, which passes (rev-vdW-DF2 was 29% off, and misses). The 20 prefactors of desorption were 1.5 decades off, mostly too high, which only just passes, but is no better than guessing one value for all. The 16 free-energy barriers to a first reaction on metals were 26% off, mostly too low, which misses (rev-vdW-DF2 was 26% off, mostly too low, and misses). The 14 free-energy barriers to a layer's decomposition on metals were 51% off, mostly too high, which misses, and is no better than guessing one value for all (rev-vdW-DF2 was 50% off, and misses). The worst was four times too high, in a perfect layer that left its fragments no free site, and 3 more layers gave no value. The 10 chances that a precursor reacts at a collision were 4.2 decades off, too high in 8, which misses, and is no better than guessing one value for all (rev-vdW-DF2 was 4.0 decades off, too high in 8, and misses). About half of those references are our estimates from the dose that saturates a face, whereas the calculation is for its best site. The 12 chances that H₂ or CH₄ reacts at a collision with a metal were 1.6 decades off, too high in 12, which passes (rev-vdW-DF2 was 1.0 decades off, too high in 10, and passes). The 43 full layers' densities were 27% off, which misses. On metals the outcome was right for 42 of 43 molecules that react on heating, and 18 of 27 that leave whole, which misses. Another 5 of its slowest cases hadn't ended. No rate was checked for a precursor of Mo, Ru or Hf, on a native oxide, or for any precursor on a layer.", "In r²SCAN+rVV10, 39 bound states moved by 0.02 eV on average (1% of the binding), and by 0.2 eV at most. The tops of 34 fastest reactions moved by 0.11 eV (11% of the barrier): four were lower by 0.1 to 0.5 eV, and three were higher, the worst by 0.8 and 1.2 eV. Once a slower reaction's top fell by 0.5 eV, which made it the fastest. Both searches share their potentials and their rules for sites, so they can miss the same path.", "Outside the rates, energies are electronic ones, extrapolated to no smearing, with no zero-point, thermal or entropy terms and no spin–orbit coupling. They hold for this slab and coverage, and the slab's size wasn't varied for this case.", "The face is one ideal slab, without steps, defects or impurities other than any that its description names, and it carries one such molecule in each cell.", "These are calculated steps on ideal slabs, and no forecast of whether or where a film grows, even where the methods agree. A rule that we built on such steps called 22 of 50 published cases of selective deposition rightly (44%), where always saying “no selectivity” gets 25.", "The hydroxylated Si₃N₄ slab isn't in its lowest form. The values here count from the slab as it was prepared, unless they say otherwise."], "binding": {"value": {"quantity": "adsorption energy, which is negative where it binds. With its sign turned it's the barrier to desorption, if none lies in the way of adsorption", "eV": {"r²SCAN+rVV10": -0.99, "HSE06-D3(BJ)": -1.01, "optB88-vdW": -1.14, "rev-vdW-DF2": -0.92, "ωB97M-V": -0.95}, "agreement": "The slab's 5 methods with dispersion agree on the sign, and span 0.22 eV, or 22% of r²SCAN+rVV10's value."}, "relaxed_poses_above_the_lowest_in_r²SCAN+rVV10_eV": "0.00, 0.00, 0.04, 0.08, 0.09, 0.09, 0.46. These are the relaxations' own energies, before any search for a lower magnetic state.", "held_by": "1 hydrogen bond between its N and the face's H", "shortest_distances_Å": {"its N to the face's H": 1.51}, "its_most_stretched_bond": "Si–N, by 4%", "states": {"the surface alone": {"bonded_neighbours_Å": {"H136": "O133 0.97"}, "bader_charges_e": {"H136": 0.61}, "gap_eV": {"r²SCAN+rVV10": 4.69, "HSE06-D3(BJ)": 5.07}, "band_edges_from_the_vacuum_eV": {"r²SCAN+rVV10": {"highest_filled": -6.61, "lowest_empty": -1.92}, "HSE06-D3(BJ)": {"highest_filled": -7.25, "lowest_empty": -2.17}}, "dipole_e_Å": -1.2}, "the free molecule": {"bonded_neighbours_Å": {"Si151": "N161 1.72, N170 1.72, C152 1.87, C156 1.87", "N170": "C169 1.45, C171 1.45, Si151 1.72"}, "bader_charges_e": {"Si151": 3.08, "N170": -1.53}, "homo_lumo_gap_eV": {"r²SCAN+rVV10": 4.71, "HSE06-D3(BJ)": 5.07}}, "the bound molecule": {"bonded_neighbours_Å": {"H136": "O133 1.06", "Si151": "N161 1.71, N170 1.79, C152 1.86, C156 1.86", "N170": "C169 1.47, C171 1.47, Si151 1.79"}, "bader_charges_e": {"H136": 0.62, "Si151": 3.07, "N170": -1.46, "sum over the atoms from the gas": 0.13}, "gap_eV": {"r²SCAN+rVV10": 4.21, "HSE06-D3(BJ)": 4.63}, "dipole_e_Å": -0.45}}, "vibrations": {"method": "r²SCAN+rVV10, harmonic, with imaginary wavenumbers written as negative", "moving_atoms": "C6H19N2Si", "zero_point_energy_less_the_reactants_eV": 0.02, "wavenumbers_per_cm": [3115, 3111, 3111, 3110, 3105, 3100, 3098, 3096, 3058, 3050, 3023, 3020, 3011, 3003, 2982, 2977, 2965, 2948, 1878, 1526, 1512, 1503, 1496, 1489, 1479, 1474, 1470, 1466, 1457, 1454, 1449, 1447, 1445, 1435, 1429, 1335, 1324, 1281, 1274, 1262, 1212, 1195, 1171, 1158, 1136, 1123, 1092, 1088, 1061, 1022, 934, 843, 825, 799, 746, 703, 684, 643, 574, 426, 393, 379, 338, 313, 278, 247, 239, 232, 221, 216, 210, 193, 179, 174, 141, 135, 107, 94, 86, 56, 50, 40, 33, 20]}, "positions_Å": "O133 2.10 1.35 14.28; H136 1.69 1.41 15.26; Si151 2.54 1.34 17.71; C152 3.34 3.00 17.53; H153 2.78 3.76 18.08; H154 4.35 2.98 17.94; H155 3.41 3.33 16.49; C156 1.96 1.02 19.46; H157 2.81 1.01 20.15; H158 1.43 0.08 19.57; H159 1.28 1.82 19.78; C160 4.59 0.30 16.18; N161 3.59 0.09 17.21; C162 3.45 -1.31 17.56; H163 5.56 -0.11 16.48; H164 4.31 -0.17 15.23; H165 4.74 1.37 16.01; H166 4.40 -1.71 17.93; H167 3.15 -1.92 16.70; H168 2.70 -1.44 18.35; C169 0.23 2.55 16.78; N170 1.10 1.38 16.65; C171 0.31 0.14 16.67; H172 -0.24 2.62 17.77; H173 -0.57 2.51 16.04; H174 0.80 3.47 16.60; H175 0.96 -0.72 16.50; H176 -0.43 0.16 15.87; H177 -0.22 0.00 17.61"}, "reactions": [{"sort": "exchange of its NMe₂ with the face's O–H", "equation": "O–H* + SiMe₂(NMe₂)₂ → O–SiMe₂(NMe₂)* + HNMe₂", "reacting_bonds": {"where_the_path's_search_began": "at an OH bonded to one Si, with that group's own hydrogen", "bonds_to_form": ["H144–N170", "Si151–O141"], "bonds_to_break": ["O141–H144"], "bonds_free_to_break_or_stay": ["Si151–N170"]}, "outcome": "One saddle was found on the path.", "doubts": ["Some of these results are doubtful; see the notes after them."], "values": [{"quantity": "barrier, from the bound molecule to the highest saddle", "eV": {"r²SCAN+rVV10": 0.76, "HSE06-D3(BJ)": 0.79, "optB88-vdW": 0.78, "rev-vdW-DF2": 0.81, "ωB97M-V": 0.66}, "agreement": "The slab's 5 methods with dispersion span 0.15 eV, or 20% of r²SCAN+rVV10's value."}, {"quantity": "energy of the highest saddle, from the reactants apart", "eV": {"r²SCAN+rVV10": -0.22, "HSE06-D3(BJ)": -0.22, "optB88-vdW": -0.36, "rev-vdW-DF2": -0.11, "ωB97M-V": -0.29}, "agreement": "The slab's 5 methods with dispersion agree on the sign, and span 0.25 eV, or 114% of r²SCAN+rVV10's value."}, {"quantity": "reaction energy with all the products on the surface, from the reactants apart", "eV": {"r²SCAN+rVV10": -1.96, "HSE06-D3(BJ)": -2.07, "optB88-vdW": -2.15, "rev-vdW-DF2": -1.86, "ωB97M-V": -1.96}, "agreement": "The slab's 5 methods with dispersion agree on the sign, and span 0.29 eV, or 15% of r²SCAN+rVV10's value."}, {"quantity": "reaction energy with the by-product in the gas, from the reactants apart", "eV": {"r²SCAN+rVV10": -1.1, "HSE06-D3(BJ)": -1.2, "optB88-vdW": -1.19, "rev-vdW-DF2": -1.01, "ωB97M-V": -1.18}, "agreement": "The slab's 5 methods with dispersion agree on the sign, and span 0.19 eV, or 17% of r²SCAN+rVV10's value."}, {"quantity": "desorption energy of the by-product, which includes the surface's relaxation afterwards, with no barrier searched for", "eV": {"r²SCAN+rVV10": 0.86, "HSE06-D3(BJ)": 0.87, "optB88-vdW": 0.96, "rev-vdW-DF2": 0.86, "ωB97M-V": 0.78}, "agreement": "The slab's 5 methods with dispersion agree on the sign, and span 0.18 eV, or 21% of r²SCAN+rVV10's value."}], "notes": ["Where two minima follow each other on the path, the saddle between them wasn't located. They can differ in conformation or in bonding."], "states": [{"state": "the path's start", "is": "a minimum", "energy_eV": -0.91, "lengths_Å": {"H144–N170": 1.48, "Si151–O141": 3.4, "O141–H144": 1.07, "Si151–N170": 1.79}, "bonded_neighbours_Å": {"O141": "H144 1.07, Si90 1.61", "H144": "O141 1.07", "Si151": "N161 1.72, N170 1.79, C152 1.86, C156 1.86", "N170": "C169 1.47, C171 1.47, Si151 1.79"}, "bader_charges_e": {"O141": -1.53, "H144": 0.61, "Si151": 3.07, "N170": -1.46, "sum over the atoms from the gas": 0.13}, "gap_eV": {"r²SCAN+rVV10": 4.23, "HSE06-D3(BJ)": 4.66}, "dipole_e_Å": -0.36}, {"state": "intermediate 1", "is": "a minimum", "energy_eV": -0.91, "lengths_Å": {"H144–N170": 1.49, "Si151–O141": 3.39, "O141–H144": 1.07, "Si151–N170": 1.79}}, {"state": "the saddle", "is": "a saddle", "energy_eV": -0.22, "lengths_Å": {"H144–N170": 1.01, "Si151–O141": 1.81, "O141–H144": 2.29, "Si151–N170": 2.22}, "angles_deg": {"O141–H144–N170": 96, "Si151–N170–H144": 104, "H144–O141–Si151": 80, "N170–Si151–O141": 80}, "imaginary_wavenumber_per_cm": 44, "bonded_neighbours_Å": {"O141": "Si90 1.60, Si151 1.81", "H144": "N170 1.01", "Si151": "N161 1.78, N170 2.22, O141 1.81, C152 1.87, C156 1.91", "N170": "H144 1.01, C169 1.47, C171 1.47, Si151 2.22"}, "bader_charges_e": {"O141": -1.68, "H144": 0.38, "Si151": 3.06, "N170": -1.13}, "gap_eV": {"r²SCAN+rVV10": 3.45, "HSE06-D3(BJ)": 3.87}, "dipole_e_Å": -0.7}, {"state": "intermediate 2", "is": "a minimum", "energy_eV": -1.96, "lengths_Å": {"H144–N170": 1.02, "Si151–O141": 1.67, "O141–H144": 6.38, "Si151–N170": 5.97}, "bonded_neighbours_Å": {"O141": "Si90 1.62, Si151 1.67", "H144": "N170 1.02", "Si151": "O141 1.67, N161 1.71, C156 1.86, C152 1.86", "N170": "H144 1.02, C171 1.46, C169 1.46"}, "bader_charges_e": {"O141": -1.7, "H144": 0.42, "Si151": 3.12, "N170": -1.09}, "gap_eV": {"r²SCAN+rVV10": 4.21, "HSE06-D3(BJ)": 4.65}, "dipole_e_Å": -0.4}, {"state": "the path's end", "is": "a minimum", "energy_eV": -1.96, "lengths_Å": {"H144–N170": 1.02, "Si151–O141": 1.67, "O141–H144": 6.38, "Si151–N170": 5.97}, "bonded_neighbours_Å": {"O141": "Si90 1.62, Si151 1.67", "H144": "N170 1.02", "Si151": "O141 1.67, N161 1.71, C156 1.86, C152 1.86", "N170": "H144 1.02, C171 1.46, C169 1.46"}, "bader_charges_e": {"O141": -1.7, "H144": 0.42, "Si151": 3.12, "N170": -1.09}, "gap_eV": {"r²SCAN+rVV10": 4.22, "HSE06-D3(BJ)": 4.66}, "dipole_e_Å": -0.4}, {"state": "the surface after the step", "is": "a minimum", "lengths_Å": {"Si151–O141": 1.68}, "bonded_neighbours_Å": {"O141": "Si90 1.62, Si151 1.68", "Si151": "O141 1.68, N161 1.71, C156 1.86, C152 1.86"}, "bader_charges_e": {"O141": -1.7, "Si151": 3.12}, "gap_eV": {"r²SCAN+rVV10": 3.99, "HSE06-D3(BJ)": 4.42}, "band_edges_from_the_vacuum_eV": {"r²SCAN+rVV10": {"highest_filled": -5.41, "lowest_empty": -1.43}, "HSE06-D3(BJ)": {"highest_filled": -6.1, "lowest_empty": -1.67}}, "dipole_e_Å": -0.79}, {"state": "the leaving gas", "is": "a molecule of C₂H₇N", "lengths_Å": {"H144–N170": 1.01}, "bonded_neighbours_Å": {"H144": "N170 1.01", "N170": "H144 1.01, C169 1.45, C171 1.45"}, "bader_charges_e": {"H144": 0.34, "N170": -1.03}, "homo_lumo_gap_eV": {"r²SCAN+rVV10": 5.15, "HSE06-D3(BJ)": 5.61}}], "vibrations_at_its_top": {"method": "r²SCAN+rVV10, harmonic, with imaginary wavenumbers written as negative", "moving_atoms": "C6H19N2OSi", "zero_point_energy_less_the_reactants_eV": 0.13, "wavenumbers_per_cm": [3510, 3157, 3150, 3131, 3128, 3118, 3114, 3107, 3107, 3105, 3102, 3033, 3031, 3023, 3020, 2960, 2949, 2926, 2893, 1522, 1510, 1508, 1500, 1495, 1490, 1479, 1477, 1470, 1462, 1457, 1451, 1448, 1445, 1440, 1429, 1421, 1291, 1289, 1284, 1282, 1230, 1188, 1155, 1130, 1118, 1081, 1069, 1024, 1009, 992, 909, 887, 839, 803, 791, 777, 681, 628, 597, 469, 437, 410, 397, 383, 360, 328, 316, 312, 273, 263, 242, 224, 213, 206, 197, 182, 171, 154, 129, 124, 109, 91, 66, 58, 48, 35, -63]}, "positions_Å": {"the saddle": "Si90 -2.69 7.84 13.06; O141 -2.32 8.68 14.38; H144 -3.41 6.87 15.25; Si151 -2.09 8.99 16.15; C152 -0.34 8.34 16.29; H153 0.35 9.18 16.22; H154 -0.11 7.83 17.23; H155 -0.11 7.65 15.47; C156 -2.16 10.86 15.76; H157 -1.74 11.44 16.58; H158 -3.18 11.22 15.63; H159 -1.63 11.13 14.85; C160 -2.23 8.43 18.96; N161 -2.64 9.23 17.82; C162 -3.64 10.18 18.24; H163 -3.05 7.84 19.40; H164 -1.42 7.75 18.71; H165 -1.86 9.09 19.76; H166 -4.47 9.69 18.77; H167 -4.07 10.72 17.40; H168 -3.23 10.93 18.94; C169 -2.52 5.91 16.77; N170 -3.21 7.08 16.22; C171 -4.55 7.24 16.83; H172 -1.53 5.81 16.32; H173 -3.09 5.00 16.57; H174 -2.40 6.02 17.85; H175 -5.07 8.06 16.35; H176 -4.44 7.46 17.89; H177 -5.13 6.32 16.71", "the surface after the step": "Si90 -2.69 7.83 13.02; O141 -2.22 8.71 14.29; Si151 -2.26 8.71 15.97; C152 -1.65 7.04 16.52; H153 -1.70 6.95 17.61; H154 -2.23 6.22 16.10; H155 -0.60 6.90 16.23; C156 -1.11 10.09 16.43; H157 -1.11 10.26 17.51; H158 -1.36 11.04 15.95; H159 -0.08 9.85 16.13; C160 -4.74 7.92 16.97; N161 -3.83 8.98 16.57; C162 -4.38 10.30 16.81; H163 -5.70 8.03 16.46; H164 -4.34 6.94 16.69; H165 -4.91 7.93 18.05; H166 -5.31 10.44 16.24; H167 -3.68 11.08 16.51; H168 -4.62 10.45 17.87"}, "notes_on_the_results": {"doubts": ["Another proposed path, which might be lower, came to nothing in DFT. The path has a hump, at which no saddle was found."]}}], "other_sorts_that_were_searched": [{"sort": "exchange of its NMe₂ with the face's N–H", "equation": "N–H* + SiMe₂(NMe₂)₂ → N–SiMe₂(NMe₂)* + HNMe₂", "outcome": "The potential ranked it behind those above, so DFT didn't follow it."}], "rates": {"about": "Rates are by transition-state theory, from each named method's energies on r²SCAN+rVV10's structures, with a value for each temperature. The spread is the range of the methods' logarithms. rev-vdW-DF2 and optB88-vdW are close kin, so their agreement shows little. Gases are ideal, with their translation, rigid rotation, symmetry number and spin. Calculated vibrations are r²SCAN+rVV10's harmonic ones, of the whole molecule and of the surface's light atoms that it engages. A small imaginary one counts as real, and any under 50 cm⁻¹ is raised to that. Every site is taken to cover 0.2 nm², to match the calculated one, to ignore its neighbours and to trap each molecule that strikes it while it's empty. Desorption follows from that by detailed balance. “At once” marks a constant over kT/h, about 10¹³ s⁻¹, where this theory fails and no spread is given. A reaction's rate is how fast an unreacted site is converted for good, if that were its only reaction. A product can fall back until its by-product leaves, or until a further step uses it up, which is assumed to take a second. Only the time that a site spends unreacted is counted, so a rate can exceed that step's. The rate includes the wait for a molecule, so it can't exceed the collisions, and methods that all reach that limit may still differ on the barrier. Tunnelling, other conformers and a weakly bound molecule's free gliding are left out, so the spread isn't the whole error. These are single steps on an ideal face, and not rates of growth.", "celsius": [150, 250, 350, 450], "gas_pressure_Pa": 10, "log10_collisions_with_a_site_per_second": [4.3, 4.3, 4.2, 4.2], "the_whole_molecule": {"vibrations": "calculated", "entropy_of_adsorption_J_per_mol_K_at_250_C_and_1_bar": -194, "desorption": {"log10_prefactor_per_second_at_250_C": 18.2, "arrhenius_activation_energy_eV_at_250_C": {"r²SCAN+rVV10": 0.91, "rev-vdW-DF2": 0.84, "optB88-vdW": 1.06, "HSE06-D3(BJ)": 0.93, "ωB97M-V": 0.88}, "log10_rate_constant_per_second": {"r²SCAN+rVV10": [7.4, 9.5, 10.9, 11.8], "rev-vdW-DF2": [8.2, 10.1, 11.4, 12.3], "optB88-vdW": [5.5, 8.0, 9.6, 10.8], "HSE06-D3(BJ)": [7.1, 9.3, 10.7, 11.7], "ωB97M-V": [7.7, 9.8, 11.1, 12.1], "spread": [2.7, 2.1, 1.8, 1.5]}}, "log10_share_of_sites_taken_if_it_did_not_react": {"r²SCAN+rVV10": [-3.0, -5.2, -6.6, -7.6], "rev-vdW-DF2": [-3.9, -5.9, -7.2, -8.1], "optB88-vdW": [-1.2, -3.7, -5.4, -6.6], "HSE06-D3(BJ)": [-2.8, -5.0, -6.4, -7.5], "ωB97M-V": [-3.4, -5.5, -6.9, -7.8], "spread": [2.7, 2.2, 1.8, 1.5]}}, "reactions": [{"equation": "O–H* + SiMe₂(NMe₂)₂ → O–SiMe₂(NMe₂)* + HNMe₂", "vibrations": "calculated", "over_its_transition_state_from_the_bound_molecule": {"log10_prefactor_per_second_at_250_C": 11.5, "arrhenius_activation_energy_eV_at_250_C": {"r²SCAN+rVV10": 0.86, "rev-vdW-DF2": 0.91, "optB88-vdW": 0.89, "HSE06-D3(BJ)": 0.89, "ωB97M-V": 0.76}, "log10_rate_constant_per_second": {"r²SCAN+rVV10": [1.2, 3.2, 4.5, 5.4], "rev-vdW-DF2": [0.6, 2.7, 4.1, 5.1], "optB88-vdW": [0.9, 2.9, 4.3, 5.3], "HSE06-D3(BJ)": [0.8, 2.9, 4.3, 5.2], "ωB97M-V": [2.4, 4.1, 5.3, 6.1], "spread": [1.8, 1.4, 1.2, 1.0]}}, "log10_reverse_rate_constant_per_second": {"r²SCAN+rVV10": [-10.3, -6.2, -3.4, -1.4], "rev-vdW-DF2": [-10.5, -6.3, -3.5, -1.5], "optB88-vdW": [-11.0, -6.7, -3.9, -1.8], "HSE06-D3(BJ)": [-11.6, -7.3, -4.3, -2.2], "ωB97M-V": [-9.4, -5.5, -2.8, -0.9], "spread": [2.2, 1.8, 1.5, 1.3]}, "desorption_of_its_by_product": {"log10_prefactor_per_second_at_250_C": 16.6, "arrhenius_activation_energy_eV_at_250_C": {"r²SCAN+rVV10": 0.79, "rev-vdW-DF2": 0.78, "optB88-vdW": 0.89, "HSE06-D3(BJ)": 0.8, "ωB97M-V": 0.71}, "log10_rate_constant_per_second": {"r²SCAN+rVV10": [7.2, 9.0, 10.2, 11.1], "rev-vdW-DF2": [7.3, 9.1, 10.3, 11.1], "optB88-vdW": [6.0, 8.0, 9.4, 10.4], "HSE06-D3(BJ)": [7.1, 8.9, 10.1, 11.0], "ωB97M-V": [8.1, 9.7, 10.8, 11.6], "spread": [2.1, 1.7, 1.4, 1.2]}}, "log10_chance_that_a_colliding_molecule_reacts_before_it_leaves": {"r²SCAN+rVV10": [-6.2, -6.3, -6.4, -6.4], "rev-vdW-DF2": [-7.6, -7.4, -7.3, -7.2], "optB88-vdW": [-4.6, -5.0, -5.3, -5.5], "HSE06-D3(BJ)": [-6.3, -6.4, -6.4, -6.5], "ωB97M-V": [-5.4, -5.6, -5.8, -5.9], "spread": [3.0, 2.4, 2.0, 1.7]}, "log10_rate_per_site_per_second": {"r²SCAN+rVV10": [-1.9, -2.0, -2.1, -2.2], "rev-vdW-DF2": [-3.2, -3.1, -3.1, -3.0], "optB88-vdW": [-0.3, -0.8, -1.1, -1.3], "HSE06-D3(BJ)": [-2.0, -2.1, -2.2, -2.2], "ωB97M-V": [-1.0, -1.4, -1.6, -1.7], "spread": [2.9, 2.3, 2.0, 1.7]}}]}, "notes_on_the_results": {"doubts": ["The crystal's own narrow channels run straight through the slab, to its held back. Its lowest empty level lies at its back."]}, "run_times": ["placing of the adsorbate's starts, by geometry alone: 7 s on 4 vCPUs (AMD EPYC).", "relaxations with a learned potential, and not DFT, 2 runs (177 atoms): 1 to 74 s each on one shared H100.", "anneals by molecular dynamics, and relaxations with a learned potential, and not DFT, 3 runs (167 to 177 atoms): 49 to 61 s each on one shared H100.", "search for poses with the learned potential PET-MAD-S 1.6.0 and D3 (177 atoms): 2,438 s on 16 vCPUs (AMD EPYC).", "r²SCAN+rVV10 relaxation, with the learned potential PET-MAD choosing the steps, 15 runs (150 to 177 atoms): 42 to 339 s each on 16 vCPUs (AMD EPYC, Intel Xeon).", "r²SCAN+rVV10 single point, with a search for lower electronic states, 18 runs (150 to 177 atoms): 46 to 137 s each on 16 vCPUs (AMD EPYC, Intel Xeon).", "r²SCAN+rVV10 relaxation of a molecule in the DFT code, with the learned potential PET-MAD choosing the steps, 3 runs (10 to 27 atoms): 36 to 41 s each on 8 vCPUs (AMD EPYC).", "r²SCAN+rVV10 single point of a molecule in the DFT code, with a search for lower electronic states, 3 runs (10 to 27 atoms): 34 to 49 s each on 8 vCPUs (AMD EPYC).", "search for the step's paths with the learned potential PET-MAD and D3(BJ), 2 runs (177 atoms): 6,809 to 21,191 s each on 16 vCPUs (AMD EPYC).", "first guesses at the step's saddles with the learned potential PET-MAD and D3(BJ), 2 runs (177 atoms): 533 to 972 s each on 16 vCPUs (AMD EPYC, Intel Xeon).", "searches for saddles and their ends with a learned potential, and not DFT, 6 runs (177 atoms): 19 to 584 s each on one shared H100.", "turning groups about their bonds, with no energies, 2 runs: 3 s each on 4 vCPUs (AMD EPYC).", "checks of the proposed structures with the learned potential PET-MAD and D3(BJ), 2 runs (177 atoms): 200 to 296 s each on 8 vCPUs (AMD EPYC, Intel Xeon).", "r²SCAN+rVV10 search for saddles and their ends in the DFT code, with the learned potential PET-MAD choosing the steps, 3 runs (177 atoms): 3,224 to 11,802 s each on 16 vCPUs (AMD EPYC).", "rev-vdW-DF2 single point of a molecule in the DFT code, with a search for lower electronic states, 3 runs (10 to 27 atoms): 21 to 33 s each on 8 vCPUs (AMD EPYC).", "optB88-vdW single point of a molecule in the DFT code, with a search for lower electronic states, 3 runs (10 to 27 atoms): 21 to 35 s each on 8 vCPUs (AMD EPYC).", "HSE06-D3(BJ) single point of a molecule in the DFT code, with a search for lower electronic states (27 atoms): 12 s on one H200.", "ωB97M-V single point of a molecule in the DFT code, with a search for lower electronic states (27 atoms): 14 s on one H200.", "HSE06-D3(BJ) single point of a molecule in the DFT code, with a search for lower electronic states, 2 runs (10 atoms): 26 to 38 s each on 8 vCPUs (AMD EPYC).", "ωB97M-V single point of a molecule in the DFT code, with a search for lower electronic states, 2 runs (10 atoms): 71 to 91 s each on 8 vCPUs (AMD EPYC).", "rev-vdW-DF2 single point, with a search for lower electronic states, 2 runs (150 to 177 atoms): 41 to 72 s each on 16 vCPUs (AMD EPYC).", "optB88-vdW single point, with a search for lower electronic states, 2 runs (150 to 177 atoms): 40 to 77 s each on 16 vCPUs (AMD EPYC).", "HSE06-D3(BJ) single point, with a search for lower electronic states, 2 runs (150 to 177 atoms): 17 to 22 s each on one H200.", "ωB97M-V single point, with a search for lower electronic states, 2 runs (150 to 177 atoms): 26 to 36 s each on one H200.", "rev-vdW-DF2 single points on 5 structures in the DFT code, with a search for lower electronic states, 2 runs (177 atoms): 324 to 541 s each on 16 vCPUs (AMD EPYC).", "optB88-vdW single points on 5 structures in the DFT code, with a search for lower electronic states, 2 runs (177 atoms): 267 to 362 s each on 16 vCPUs (AMD EPYC).", "HSE06-D3(BJ) single points on 5 structures in the DFT code, with a search for lower electronic states, 2 runs (177 atoms): 98 to 105 s each on one H200.", "ωB97M-V single points on 5 structures in the DFT code, with a search for lower electronic states, 2 runs (177 atoms): 165 to 178 s each on one H200.", "r²SCAN+rVV10 force constants by finite differences in the DFT code, 13 runs (150 to 177 atoms): 108 to 1,688 s each on 16 vCPUs (AMD EPYC).", "r²SCAN+rVV10 force constants by finite differences in the DFT code, 2 runs (10 to 27 atoms): 359 to 1,889 s each on 8 vCPUs (AMD EPYC)."]}